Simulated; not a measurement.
{"series": "The resistance of grain boundaries in NiAl (CsCl type): the misorientation of the (113) twin, on other planes through [1-10]", "what_changes": "the plane's inclination to (113). A member keeps its usual name, which may be another description of the same boundary.", "about": "These values are gathered from the members' own records, and the series may have further members that aren't given here. A pair of members is compared in the methods that have both. The methods disagree on it if two put it in opposite orders, each by more than any stated margin, and it's otherwise too close to tell if one is within that margin. Signs are counted likewise. A percentage is null where the mean size is within the margin. Agreement between methods doesn't show that they're right.", "quantities": [{"quantity": "the specific resistance at 300 K, in fΩ m²", "methods_and_checks": ["Landauer transmission from plane-wave DFT, in r²SCAN, PBEsol and LAK (the meta-GGA of Lebeda, Aschebrock and Kümmel), across one flat, ordered boundary that r²SCAN relaxed from potentials' proposals. The resistance leaves out the perfect crystals' ballistic one. We found no usable measurement of the resistance of a boundary or fault in such a compound. On elemental metals' clean boundaries this method missed its lab check, as in earlier studies, since real polycrystals resisted up to several times as much."], "members": [{"member": "Σ11 (113)[1-10] symmetric tilt boundary, at 0.0°", "r²SCAN": 0.479, "PBEsol": 0.446, "LAK": 0.531}, {"member": "Σ11 (441)/(-2-25)[1-10] asymmetric tilt boundary, at 54.7°", "r²SCAN": 0.738, "PBEsol": 0.705, "LAK": 0.787}, {"member": "Σ11 (332)[1-10] symmetric tilt boundary, at 90.0°", "r²SCAN": 0.798, "PBEsol": 0.774, "LAK": 0.83}], "agreement": {"margin": 0.02, "all methods": {"on_each_member's_sign": {"agree": 3, "disagree": 0}, "on_each_pair's_order": {"agree": 3, "disagree": 0}}, "PBEsol against r²SCAN": {"on_each_member's_sign": {"agree": 3, "disagree": 0}, "on_each_pair's_order": {"agree": 3, "disagree": 0}, "mean_difference": -0.03, "mean_absolute_difference_as_percent_of_the_mean_size": 4.5, "mean_absolute_difference_in_changes_between_members_as_percent_of_their_mean_size": 2.8}, "LAK against r²SCAN": {"on_each_member's_sign": {"agree": 3, "disagree": 0}, "on_each_pair's_order": {"agree": 3, "disagree": 0}, "mean_difference": 0.0443, "mean_absolute_difference_as_percent_of_the_mean_size": 6.6, "mean_absolute_difference_in_changes_between_members_as_percent_of_their_mean_size": 6.3}}}]}